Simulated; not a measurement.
{"formula": "C12H24CaCl2N6O7", "space_group": "C2", "property": "infrared spectrum", "method": {"name": "r²SCAN+rVV10, from the harmonic vibrations at Γ and the Born charges, with the response to a field in r²SCAN", "program": "dft", "known_error": "In our tests of r²SCAN on 200 measured infrared and Raman lines of 41 crystals, half of the frequencies were within 1.6% and nine in ten within 7%, soft ones worst, but no intensity was compared with a measurement."}, "notes": ["By symmetry, the optical modes are 76A + 77B, seen in both Raman and infrared spectra.", "Only a few kinds of bond are examined in naming a mode's motion, so it may also stretch others.", "The lines are at their harmonic, transverse frequencies. Stability away from Γ wasn't calculated. Intensities are areas, averaged over directions and for a mole of the formula as it's written. A relative one has the largest as 100. Brackets give the direction of the field that is absorbed. Only the main shares of the kinetic energy are given.", "Harmonic stretches of bonds to H lie several per cent above the real ones.", "The remaining notes are on the crystal's structure and ground state.", "The gap in r²SCAN+rVV10 is typically 20 to 30% too narrow, by our tests."], "caution": "Some of these results are doubtful; see the notes after them.", "structure": {"cell": {"a": 20.561, "b": 5.013, "c": 10.651, "beta": 115.81}, "sites": [["Ca", "2a", 0, 0.0121, 0], ["C", "4c", 0.0766, 0.517, 0.9199], ["C", "4c", 0.1001, 0.3854, 0.8168], ["C", "4c", 0.1806, 0.3201, 0.8939], ["C", "4c", 0.2122, 0.1959, 0.8061], ["C", "4c", 0.2255, 0.9084, 0.6684], ["C", "4c", 0.2278, 0.7715, 0.21], ["O", "2b", 0, 0.9851, 0.5], ["O", "4c", 0.064, 0.763, 0.9063], ["O", "4c", 0.0743, 0.3689, 0.0126], ["O", "4c", 0.0872, 0.9511, 0.2351], ["N", "4c", 0.0858, 0.5665, 0.6979], ["N", "4c", 0.1836, 0.9678, 0.7298], ["N", "4c", 0.2205, 0.5866, 0.2977], ["H", "4c", 0.0324, 0.1024, 0.4816], ["H", "4c", 0.0339, 0.6364, 0.6564], ["H", "4c", 0.0692, 0.2021, 0.7764], ["H", "4c", 0.0779, 0.8033, 0.2846], ["H", "4c", 0.0941, 0.1069, 0.2951], ["H", "4c", 0.0928, 0.4735, 0.6183], ["H", "4c", 0.1208, 0.7352, 0.7238], ["H", "4c", 0.1793, 0.5769, 0.3261], ["H", "4c", 0.1856, 0.1873, 0.9791], ["H", "4c", 0.1898, 0.9322, 0.1671], ["H", "4c", 0.2101, 0.5024, 0.9412], ["H", "4c", 0.2182, 0.7405, 0.6002], ["Cl", "4c", 0.0919, 0.4408, 0.4113]], "relaxed_in": "r²SCAN+rVV10", "starting_structure": "a measured one from the Crystallography Open Database"}, "values": {"infrared_active_lines": 153, "strongest_line_cm-1": 2662, "its_intensity_km_per_mol": 3342, "total_intensity_km_per_mol": 25483, "highest_polar_longitudinal_frequency_cm-1": 3691, "lines": [{"frequency_cm-1": 22, "symmetry": "B (⊥ b)", "relative_intensity": 0, "raman_active": true, "kinetic_energy": "O 45%, C 25%"}, {"frequency_cm-1": 55, "symmetry": "A (∥ b)", "relative_intensity": 0, "raman_active": true, "kinetic_energy": "C 29%, N 26%, O 22%"}, {"frequency_cm-1": 55, "symmetry": "B (⊥ b)", "relative_intensity": 0, "raman_active": true, "kinetic_energy": "O 45%, C 19%"}, {"frequency_cm-1": 62, "symmetry": "B (⊥ b)", "relative_intensity": 0, "raman_active": true, "kinetic_energy": "N 37%, C 31%"}, {"frequency_cm-1": 69, "symmetry": "B (⊥ b)", "relative_intensity": 0, "raman_active": true, "kinetic_energy": "C 32%, O 23%, Cl 19%"}, {"frequency_cm-1": 69, "symmetry": "A (∥ b)", "relative_intensity": 0, "raman_active": true, "kinetic_energy": "N 36%, C 34%"}, {"frequency_cm-1": 72, "symmetry": "B (⊥ b)", "relative_intensity": 0, "raman_active": true, "kinetic_energy": "Cl 44%, O 27%"}, {"frequency_cm-1": 76, "symmetry": "A (∥ b)", "relative_intensity": 1, "raman_active": true, "kinetic_energy": "Cl 40%, O 24%, C 17%"}, {"frequency_cm-1": 78, "symmetry": "A (∥ b)", "relative_intensity": 0, "raman_active": true, "kinetic_energy": "O 34%, C 26%, Cl 19%", "motion": "shifts C₆H₉O₂N₃ groups"}, {"frequency_cm-1": 84, "symmetry": "B (⊥ b)", "relative_intensity": 0, "raman_active": true, "kinetic_energy": "Cl 35%, C 23%, O 21%"}, {"frequency_cm-1": 88, "symmetry": "A (∥ b)", "relative_intensity": 0, "raman_active": true, "kinetic_energy": "Cl 58%, O 16%"}, {"frequency_cm-1": 93, "symmetry": "A (∥ b)", "relative_intensity": 0, "raman_active": true, "kinetic_energy": "C 41%, N 19%, O 17%", "motion": "bends C₆H₉O₂N₃ groups"}, {"frequency_cm-1": 102, "symmetry": "B (⊥ b)", "relative_intensity": 0, "raman_active": true, "kinetic_energy": "O 33%, C 23%, N 22%"}, {"frequency_cm-1": 107, "symmetry": "A (∥ b)", "relative_intensity": 0, "raman_active": true, "kinetic_energy": "O 50%, C 19%"}, {"frequency_cm-1": 114, "symmetry": "B (⊥ b)", "relative_intensity": 0, "raman_active": true, "kinetic_energy": "O 53%, Cl 27%"}, {"frequency_cm-1": 126, "symmetry": "A (∥ b)", "relative_intensity": 2, "raman_active": true, "kinetic_energy": "C 27%, O 23%, N 23%"}, {"frequency_cm-1": 130, "symmetry": "A (∥ b)", "relative_intensity": 0, "raman_active": true, "kinetic_energy": "O 37%, N 19%, C 16%"}, {"frequency_cm-1": 132, "symmetry": "B (⊥ b)", "relative_intensity": 2, "raman_active": true, "kinetic_energy": "C 31%, N 28%", "motion": "bends C₆H₉O₂N₃ groups"}, {"frequency_cm-1": 135, "symmetry": "B (⊥ b)", "relative_intensity": 0, "raman_active": true, "kinetic_energy": "O 55%, C 17%"}, {"frequency_cm-1": 143, "symmetry": "A (∥ b)", "relative_intensity": 0, "raman_active": true, "kinetic_energy": "O 35%, C 24%, N 22%"}, {"frequency_cm-1": 144, "symmetry": "B (⊥ b)", "relative_intensity": 1, "raman_active": true, "kinetic_energy": "O 58%, N 16%"}, {"frequency_cm-1": 146, "symmetry": "A (∥ b)", "relative_intensity": 0, "raman_active": true, "kinetic_energy": "Cl 41%, O 23%, C 22%"}, {"frequency_cm-1": 151, "symmetry": "B (⊥ b)", "relative_intensity": 2, "raman_active": true, "kinetic_energy": "O 49%, Cl 22%"}, {"frequency_cm-1": 170, "symmetry": "A (∥ b)", "relative_intensity": 0, "raman_active": true, "kinetic_energy": "O 43%, C 23%"}, {"frequency_cm-1": 173, "symmetry": "B (⊥ b)", "relative_intensity": 2, "raman_active": true, "kinetic_energy": "O 42%, C 18%, Ca 16%"}, {"frequency_cm-1": 180, "symmetry": "B (⊥ b)", "relative_intensity": 2, "raman_active": true, "kinetic_energy": "O 44%, Cl 34%"}, {"frequency_cm-1": 180, "symmetry": "A (∥ b)", "relative_intensity": 0, "raman_active": true, "kinetic_energy": "O 57%", "motion": "shifts H₂O groups"}, {"frequency_cm-1": 198, "symmetry": "B (⊥ b)", "relative_intensity": 0, "raman_active": true, "kinetic_energy": "O 57%, C 18%", "motion": "bends C₆H₉O₂N₃ groups"}, {"frequency_cm-1": 203, "symmetry": "B (⊥ b)", "relative_intensity": 0, "raman_active": true, "kinetic_energy": "N 37%, C 21%, H 19%", "motion": "bends C₆H₉O₂N₃ groups"}, {"frequency_cm-1": 205, "symmetry": "A (∥ b)", "relative_intensity": 4, "raman_active": true, "kinetic_energy": "N 34%, O 23%, C 21%"}, {"frequency_cm-1": 225, "symmetry": "A (∥ b)", "relative_intensity": 2, "raman_active": true, "kinetic_energy": "O 60%, Cl 29%", "motion": "shifts H₂O groups"}, {"frequency_cm-1": 226, "symmetry": "B (⊥ b)", "relative_intensity": 0, "raman_active": true, "kinetic_energy": "O 58%, Cl 30%", "motion": "shifts H₂O groups"}, {"frequency_cm-1": 240, "symmetry": "A (∥ b)", "relative_intensity": 0, "raman_active": true, "kinetic_energy": "O 34%, Ca 21%, N 20%", "motion": "bends C₆H₉O₂N₃ groups"}, {"frequency_cm-1": 283, "symmetry": "A (∥ b)", "relative_intensity": 0, "raman_active": true, "kinetic_energy": "O 83%", "motion": "shifts H₂O groups"}, {"frequency_cm-1": 288, "symmetry": "A (∥ b)", "relative_intensity": 2, "raman_active": true, "kinetic_energy": "O 58%, Ca 21%"}, {"frequency_cm-1": 291, "symmetry": "B (⊥ b)", "relative_intensity": 3, "raman_active": true, "kinetic_energy": "Ca 34%, O 27%, N 18%"}, {"frequency_cm-1": 303, "symmetry": "A (∥ b)", "relative_intensity": 0, "raman_active": true, "kinetic_energy": "C 45%, N 31%, H 22%", "motion": "bends C₆H₉O₂N₃ groups"}, {"frequency_cm-1": 305, "symmetry": "B (⊥ b)", "relative_intensity": 2, "raman_active": true, "kinetic_energy": "C 45%, N 33%, H 21%", "motion": "bends C₆H₉O₂N₃ groups"}, {"frequency_cm-1": 343, "symmetry": "B (⊥ b)", "relative_intensity": 6, "raman_active": true, "kinetic_energy": "O 42%, Ca 34%"}, {"frequency_cm-1": 345, "symmetry": "A (∥ b)", "relative_intensity": 0, "raman_active": true, "kinetic_energy": "C 29%, H 24%, O 23%", "motion": "bends C₆H₉O₂N₃ groups"}, {"frequency_cm-1": 347, "symmetry": "B (⊥ b)", "relative_intensity": 2, "raman_active": true, "kinetic_energy": "C 26%, H 22%, O 19%", "motion": "bends C₆H₉O₂N₃ groups"}, {"frequency_cm-1": 374, "symmetry": "B (⊥ b)", "relative_intensity": 6, "raman_active": true, "kinetic_energy": "H 55%, O 20%"}, {"frequency_cm-1": 382, "symmetry": "A (∥ b)", "relative_intensity": 4, "raman_active": true, "kinetic_energy": "H 30%, O 25%, C 22%", "motion": "bends C₆H₉O₂N₃ groups"}, {"frequency_cm-1": 391, "symmetry": "B (⊥ b)", "relative_intensity": 3, "raman_active": true, "kinetic_energy": "H 63%, O 18%", "motion": "turns H₂O groups"}, {"frequency_cm-1": 421, "symmetry": "B (⊥ b)", "relative_intensity": 2, "raman_active": true, "kinetic_energy": "C 43%, H 24%, O 18%", "motion": "bends C₆H₉O₂N₃ groups"}, {"frequency_cm-1": 425, "symmetry": "A (∥ b)", "relative_intensity": 0, "raman_active": true, "kinetic_energy": "C 45%, H 23%, O 17%", "motion": "bends C₆H₉O₂N₃ groups"}, {"frequency_cm-1": 454, "symmetry": "B (⊥ b)", "relative_intensity": 3, "raman_active": true, "kinetic_energy": "H 86%", "motion": "bends C₆H₉O₂N₃ groups"}, {"frequency_cm-1": 462, "symmetry": "A (∥ b)", "relative_intensity": 0, "raman_active": true, "kinetic_energy": "H 84%", "motion": "bends C₆H₉O₂N₃ groups"}, {"frequency_cm-1": 486, "symmetry": "A (∥ b)", "relative_intensity": 5, "raman_active": true, "kinetic_energy": "H 94%", "motion": "turns H₂O groups"}, {"frequency_cm-1": 488, "symmetry": "B (⊥ b)", "relative_intensity": 1, "raman_active": true, "kinetic_energy": "H 94%", "motion": "turns H₂O groups"}, {"frequency_cm-1": 502, "symmetry": "A (∥ b)", "relative_intensity": 0, "raman_active": true, "kinetic_energy": "H 93%", "motion": "turns H₂O groups"}, {"frequency_cm-1": 513, "symmetry": "B (⊥ b)", "relative_intensity": 3, "raman_active": true, "kinetic_energy": "H 91%", "motion": "turns H₂O groups"}, {"frequency_cm-1": 548, "symmetry": "B (⊥ b)", "relative_intensity": 1, "raman_active": true, "kinetic_energy": "O 31%, N 27%, C 24%", "motion": "bends C₆H₉O₂N₃ groups"}, {"frequency_cm-1": 551, "symmetry": "A (∥ b)", "relative_intensity": 1, "raman_active": true, "kinetic_energy": "O 32%, N 26%, C 24%", "motion": "bends C₆H₉O₂N₃ groups"}, {"frequency_cm-1": 619, "symmetry": "A (∥ b)", "relative_intensity": 1, "raman_active": true, "kinetic_energy": "H 79%", "motion": "turns H₂O groups"}, {"frequency_cm-1": 623, "symmetry": "B (⊥ b)", "relative_intensity": 10, "raman_active": true, "kinetic_energy": "H 64%, N 19%, C 16%"}, {"frequency_cm-1": 625, "symmetry": "B (⊥ b)", "relative_intensity": 1, "raman_active": true, "kinetic_energy": "H 60%, N 21%, C 17%"}, {"frequency_cm-1": 632, "symmetry": "A (∥ b)", "relative_intensity": 2, "raman_active": true, "kinetic_energy": "H 50%, C 25%, N 24%", "motion": "bends C₆H₉O₂N₃ groups"}, {"frequency_cm-1": 647, "symmetry": "B (⊥ b)", "relative_intensity": 10, "raman_active": true, "kinetic_energy": "H 89%", "motion": "turns H₂O groups"}, {"frequency_cm-1": 651, "symmetry": "A (∥ b)", "relative_intensity": 4, "raman_active": true, "kinetic_energy": "H 85%", "motion": "turns H₂O groups"}, {"frequency_cm-1": 666, "symmetry": "B (⊥ b)", "relative_intensity": 1, "raman_active": true, "kinetic_energy": "C 54%, N 22%, H 21%", "motion": "bends C₆H₉O₂N₃ groups"}, {"frequency_cm-1": 669, "symmetry": "A (∥ b)", "relative_intensity": 0, "raman_active": true, "kinetic_energy": "C 59%, N 23%", "motion": "bends C₆H₉O₂N₃ groups"}, {"frequency_cm-1": 681, "symmetry": "B (⊥ b)", "relative_intensity": 0, "raman_active": true, "kinetic_energy": "C 44%, O 37%", "motion": "bends C₆H₉O₂N₃ groups"}, {"frequency_cm-1": 682, "symmetry": "A (∥ b)", "relative_intensity": 2, "raman_active": true, "kinetic_energy": "C 44%, O 36%, H 16%", "motion": "bends C₆H₉O₂N₃ groups"}, {"frequency_cm-1": 723, "symmetry": "A (∥ b)", "relative_intensity": 0, "raman_active": true, "kinetic_energy": "C 64%, H 17%", "motion": "bends C₆H₉O₂N₃ groups"}, {"frequency_cm-1": 725, "symmetry": "B (⊥ b)", "relative_intensity": 0, "raman_active": true, "kinetic_energy": "C 65%, H 23%", "motion": "bends C₆H₉O₂N₃ groups"}, {"frequency_cm-1": 746, "symmetry": "B (⊥ b)", "relative_intensity": 3, "raman_active": true, "kinetic_energy": "H 70%, C 19%", "motion": "bends C₆H₉O₂N₃ groups"}, {"frequency_cm-1": 752, "symmetry": "A (∥ b)", "relative_intensity": 1, "raman_active": true, "kinetic_energy": "H 88%", "motion": "bends C₆H₉O₂N₃ groups"}, {"frequency_cm-1": 802, "symmetry": "A (∥ b)", "relative_intensity": 0, "raman_active": true, "kinetic_energy": "H 76%, C 23%", "motion": "bends C₆H₉O₂N₃ groups"}, {"frequency_cm-1": 804, "symmetry": "B (⊥ b)", "relative_intensity": 0, "raman_active": true, "kinetic_energy": "H 75%, C 24%", "motion": "bends C₆H₉O₂N₃ groups"}, {"frequency_cm-1": 820, "symmetry": "B (⊥ b)", "relative_intensity": 0, "raman_active": true, "kinetic_energy": "C 63%, O 20%", "motion": "bends C₆H₉O₂N₃ groups"}, {"frequency_cm-1": 821, "symmetry": "A (∥ b)", "relative_intensity": 0, "raman_active": true, "kinetic_energy": "C 65%, O 20%", "motion": "bends C₆H₉O₂N₃ groups"}, {"frequency_cm-1": 836, "symmetry": "A (∥ b)", "relative_intensity": 0, "raman_active": true, "kinetic_energy": "H 70%, C 25%", "motion": "bends C₆H₉O₂N₃ groups"}, {"frequency_cm-1": 844, "symmetry": "B (⊥ b)", "relative_intensity": 0, "raman_active": true, "kinetic_energy": "H 74%, C 20%", "motion": "bends C₆H₉O₂N₃ groups"}, {"frequency_cm-1": 866, "symmetry": "A (∥ b)", "relative_intensity": 0, "raman_active": true, "kinetic_energy": "C 43%, H 34%, N 17%", "motion": "bends C₆H₉O₂N₃ groups"}, {"frequency_cm-1": 868, "symmetry": "B (⊥ b)", "relative_intensity": 0, "raman_active": true, "kinetic_energy": "C 45%, H 34%, N 17%", "motion": "bends C₆H₉O₂N₃ groups"}, {"frequency_cm-1": 927, "symmetry": "A (∥ b)", "relative_intensity": 0, "raman_active": true, "kinetic_energy": "C 42%, H 32%, O 24%", "motion": "bends C₆H₉O₂N₃ groups"}, {"frequency_cm-1": 929, "symmetry": "B (⊥ b)", "relative_intensity": 1, "raman_active": true, "kinetic_energy": "C 43%, H 29%, O 26%"}, {"frequency_cm-1": 949, "symmetry": "B (⊥ b)", "relative_intensity": 2, "raman_active": true, "kinetic_energy": "H 45%, C 38%, N 16%", "motion": "bends C₆H₉O₂N₃ groups"}, {"frequency_cm-1": 950, "symmetry": "A (∥ b)", "relative_intensity": 0, "raman_active": true, "kinetic_energy": "N 48%, C 34%, H 18%", "motion": "bends C₆H₉O₂N₃ groups"}, {"frequency_cm-1": 953, "symmetry": "B (⊥ b)", "relative_intensity": 0, "raman_active": true, "kinetic_energy": "N 42%, C 35%, H 22%", "motion": "bends C₆H₉O₂N₃ groups"}, {"frequency_cm-1": 956, "symmetry": "A (∥ b)", "relative_intensity": 0, "raman_active": true, "kinetic_energy": "H 45%, C 40%", "motion": "bends C₆H₉O₂N₃ groups"}, {"frequency_cm-1": 1011, "symmetry": "B (⊥ b)", "relative_intensity": 3, "raman_active": true, "kinetic_energy": "N 46%, C 30%, H 24%"}, {"frequency_cm-1": 1012, "symmetry": "A (∥ b)", "relative_intensity": 0, "raman_active": true, "kinetic_energy": "N 44%, C 30%, H 25%"}, {"frequency_cm-1": 1089, "symmetry": "A (∥ b)", "relative_intensity": 0, "raman_active": true, "kinetic_energy": "H 72%, C 19%", "motion": "bends C₆H₉O₂N₃ groups"}, {"frequency_cm-1": 1092, "symmetry": "B (⊥ b)", "relative_intensity": 0, "raman_active": true, "kinetic_energy": "H 69%, C 23%", "motion": "bends C₆H₉O₂N₃ groups"}, {"frequency_cm-1": 1096, "symmetry": "A (∥ b)", "relative_intensity": 0, "raman_active": true, "kinetic_energy": "C 50%, H 35%"}, {"frequency_cm-1": 1097, "symmetry": "B (⊥ b)", "relative_intensity": 2, "raman_active": true, "kinetic_energy": "C 49%, H 33%"}, {"frequency_cm-1": 1107, "symmetry": "B (⊥ b)", "relative_intensity": 2, "raman_active": true, "kinetic_energy": "H 54%, C 36%", "motion": "bends C₆H₉O₂N₃ groups"}, {"frequency_cm-1": 1108, "symmetry": "A (∥ b)", "relative_intensity": 0, "raman_active": true, "kinetic_energy": "H 48%, C 41%", "motion": "bends C₆H₉O₂N₃ groups"}, {"frequency_cm-1": 1134, "symmetry": "B (⊥ b)", "relative_intensity": 2, "raman_active": true, "kinetic_energy": "H 64%, C 24%", "motion": "bends C₆H₉O₂N₃ groups"}, {"frequency_cm-1": 1136, "symmetry": "A (∥ b)", "relative_intensity": 1, "raman_active": true, "kinetic_energy": "H 65%, C 23%", "motion": "bends C₆H₉O₂N₃ groups"}, {"frequency_cm-1": 1161, "symmetry": "B (⊥ b)", "relative_intensity": 0, "raman_active": true, "kinetic_energy": "H 58%, N 22%, C 20%", "motion": "bends C₆H₉O₂N₃ groups"}, {"frequency_cm-1": 1163, "symmetry": "A (∥ b)", "relative_intensity": 0, "raman_active": true, "kinetic_energy": "H 56%, N 23%, C 21%", "motion": "bends C₆H₉O₂N₃ groups"}, {"frequency_cm-1": 1220, "symmetry": "B (⊥ b)", "relative_intensity": 0, "raman_active": true, "kinetic_energy": "H 63%, C 31%", "motion": "bends C₆H₉O₂N₃ groups"}, {"frequency_cm-1": 1223, "symmetry": "A (∥ b)", "relative_intensity": 1, "raman_active": true, "kinetic_energy": "H 61%, C 32%", "motion": "bends C₆H₉O₂N₃ groups"}, {"frequency_cm-1": 1254, "symmetry": "A (∥ b)", "relative_intensity": 0, "raman_active": true, "kinetic_energy": "H 59%, C 28%", "motion": "bends C₆H₉O₂N₃ groups"}, {"frequency_cm-1": 1256, "symmetry": "B (⊥ b)", "relative_intensity": 0, "raman_active": true, "kinetic_energy": "H 57%, C 30%", "motion": "bends C₆H₉O₂N₃ groups"}, {"frequency_cm-1": 1280, "symmetry": "A (∥ b)", "relative_intensity": 0, "raman_active": true, "kinetic_energy": "H 63%, C 28%", "motion": "bends C₆H₉O₂N₃ groups"}, {"frequency_cm-1": 1281, "symmetry": "B (⊥ b)", "relative_intensity": 0, "raman_active": true, "kinetic_energy": "H 50%, C 36%", "motion": "bends C₆H₉O₂N₃ groups"}, {"frequency_cm-1": 1304, "symmetry": "A (∥ b)", "relative_intensity": 1, "raman_active": true, "kinetic_energy": "H 43%, C 38%, N 18%"}, {"frequency_cm-1": 1313, "symmetry": "B (⊥ b)", "relative_intensity": 1, "raman_active": true, "kinetic_energy": "H 56%, C 28%, N 15%", "motion": "bends C₆H₉O₂N₃ groups"}, {"frequency_cm-1": 1336, "symmetry": "B (⊥ b)", "relative_intensity": 0, "raman_active": true, "kinetic_energy": "C 53%, H 27%, N 20%"}, {"frequency_cm-1": 1337, "symmetry": "A (∥ b)", "relative_intensity": 0, "raman_active": true, "kinetic_energy": "C 51%, H 25%, N 24%", "motion": "stretches C–N antisymmetrically"}, {"frequency_cm-1": 1358, "symmetry": "B (⊥ b)", "relative_intensity": 3, "raman_active": true, "kinetic_energy": "H 54%, C 34%", "motion": "bends C₆H₉O₂N₃ groups"}, {"frequency_cm-1": 1362, "symmetry": "A (∥ b)", "relative_intensity": 0, "raman_active": true, "kinetic_energy": "H 61%, C 27%", "motion": "bends C₆H₉O₂N₃ groups"}, {"frequency_cm-1": 1373, "symmetry": "B (⊥ b)", "relative_intensity": 7, "raman_active": true, "kinetic_energy": "H 58%, C 32%", "motion": "bends C₆H₉O₂N₃ groups"}, {"frequency_cm-1": 1374, "symmetry": "A (∥ b)", "relative_intensity": 0, "raman_active": true, "kinetic_energy": "H 61%, C 34%", "motion": "bends C₆H₉O₂N₃ groups"}, {"frequency_cm-1": 1428, "symmetry": "B (⊥ b)", "relative_intensity": 12, "raman_active": true, "kinetic_energy": "C 54%, O 30%", "motion": "stretches C–O symmetrically"}, {"frequency_cm-1": 1433, "symmetry": "A (∥ b)", "relative_intensity": 4, "raman_active": true, "kinetic_energy": "C 43%, H 31%, O 25%", "motion": "stretches C–O symmetrically"}, {"frequency_cm-1": 1441, "symmetry": "A (∥ b)", "relative_intensity": 3, "raman_active": true, "kinetic_energy": "H 66%, C 23%", "motion": "bends C₆H₉O₂N₃ groups"}, {"frequency_cm-1": 1451, "symmetry": "B (⊥ b)", "relative_intensity": 2, "raman_active": true, "kinetic_energy": "H 88%", "motion": "bends C₆H₉O₂N₃ groups"}, {"frequency_cm-1": 1463, "symmetry": "B (⊥ b)", "relative_intensity": 0, "raman_active": true, "kinetic_energy": "N 36%, H 33%, C 31%"}, {"frequency_cm-1": 1464, "symmetry": "A (∥ b)", "relative_intensity": 1, "raman_active": true, "kinetic_energy": "N 37%, H 32%, C 32%", "motion": "stretches C–N antisymmetrically"}, {"frequency_cm-1": 1514, "symmetry": "A (∥ b)", "relative_intensity": 1, "raman_active": true, "kinetic_energy": "C 54%, H 26%, N 20%", "motion": "stretches C–N"}, {"frequency_cm-1": 1515, "symmetry": "B (⊥ b)", "relative_intensity": 3, "raman_active": true, "kinetic_energy": "C 54%, H 26%, N 20%", "motion": "stretches C–N"}, {"frequency_cm-1": 1549, "symmetry": "B (⊥ b)", "relative_intensity": 18, "raman_active": true, "kinetic_energy": "H 81%", "motion": "bends C₆H₉O₂N₃ groups"}, {"frequency_cm-1": 1554, "symmetry": "A (∥ b)", "relative_intensity": 12, "raman_active": true, "kinetic_energy": "H 82%", "motion": "bends C₆H₉O₂N₃ groups"}, {"frequency_cm-1": 1587, "symmetry": "A (∥ b)", "relative_intensity": 0, "raman_active": true, "kinetic_energy": "C 76%, H 18%", "motion": "stretches C–C antisymmetrically"}, {"frequency_cm-1": 1589, "symmetry": "B (⊥ b)", "relative_intensity": 2, "raman_active": true, "kinetic_energy": "C 79%", "motion": "stretches C–C antisymmetrically"}, {"frequency_cm-1": 1608, "symmetry": "A (∥ b)", "relative_intensity": 0, "raman_active": true, "kinetic_energy": "H 86%", "motion": "bends H₂O groups"}, {"frequency_cm-1": 1613, "symmetry": "B (⊥ b)", "relative_intensity": 13, "raman_active": true, "kinetic_energy": "C 42%, H 40%, O 17%", "motion": "stretches C–O antisymmetrically"}, {"frequency_cm-1": 1626, "symmetry": "A (∥ b)", "relative_intensity": 40, "raman_active": true, "kinetic_energy": "C 53%, H 25%, O 21%", "motion": "stretches C–O antisymmetrically"}, {"frequency_cm-1": 1634, "symmetry": "B (⊥ b)", "relative_intensity": 3, "raman_active": true, "kinetic_energy": "H 92%"}, {"frequency_cm-1": 1639, "symmetry": "A (∥ b)", "relative_intensity": 2, "raman_active": true, "kinetic_energy": "H 94%", "motion": "bends H₂O groups"}, {"frequency_cm-1": 1644, "symmetry": "B (⊥ b)", "relative_intensity": 0, "raman_active": true, "kinetic_energy": "H 68%, C 21%"}, {"frequency_cm-1": 1662, "symmetry": "A (∥ b)", "relative_intensity": 11, "raman_active": true, "kinetic_energy": "H 79%"}, {"frequency_cm-1": 1670, "symmetry": "B (⊥ b)", "relative_intensity": 6, "raman_active": true, "kinetic_energy": "H 88%", "motion": "bends C₆H₉O₂N₃ groups"}, {"frequency_cm-1": 1686, "symmetry": "A (∥ b)", "relative_intensity": 0, "raman_active": true, "kinetic_energy": "H 94%", "motion": "bends C₆H₉O₂N₃ groups"}, {"frequency_cm-1": 2658, "symmetry": "B (⊥ b)", "relative_intensity": 60, "raman_active": true, "kinetic_energy": "H 92%", "motion": "stretches N–H"}, {"frequency_cm-1": 2662, "symmetry": "A (∥ b)", "relative_intensity": 100, "raman_active": true, "kinetic_energy": "H 92%", "motion": "stretches N–H"}, {"frequency_cm-1": 3037, "symmetry": "A (∥ b)", "relative_intensity": 0, "raman_active": true, "kinetic_energy": "H 94%", "motion": "stretches C–H symmetrically"}, {"frequency_cm-1": 3038, "symmetry": "B (⊥ b)", "relative_intensity": 0, "raman_active": true, "kinetic_energy": "H 94%", "motion": "stretches C–H symmetrically"}, {"frequency_cm-1": 3068, "symmetry": "A (∥ b)", "relative_intensity": 0, "raman_active": true, "kinetic_energy": "H 92%", "motion": "stretches C–H"}, {"frequency_cm-1": 3068, "symmetry": "B (⊥ b)", "relative_intensity": 0, "raman_active": true, "kinetic_energy": "H 92%", "motion": "stretches C–H"}, {"frequency_cm-1": 3101, "symmetry": "A (∥ b)", "relative_intensity": 0, "raman_active": true, "kinetic_energy": "H 91%", "motion": "stretches C–H antisymmetrically"}, {"frequency_cm-1": 3104, "symmetry": "B (⊥ b)", "relative_intensity": 0, "raman_active": true, "kinetic_energy": "H 91%", "motion": "stretches C–H antisymmetrically"}, {"frequency_cm-1": 3236, "symmetry": "A (∥ b)", "relative_intensity": 0, "raman_active": true, "kinetic_energy": "H 91%", "motion": "stretches C–H"}, {"frequency_cm-1": 3237, "symmetry": "B (⊥ b)", "relative_intensity": 0, "raman_active": true, "kinetic_energy": "H 91%", "motion": "stretches C–H"}, {"frequency_cm-1": 3249, "symmetry": "A (∥ b)", "relative_intensity": 2, "raman_active": true, "kinetic_energy": "H 94%", "motion": "stretches N–H"}, {"frequency_cm-1": 3253, "symmetry": "B (⊥ b)", "relative_intensity": 52, "raman_active": true, "kinetic_energy": "H 94%", "motion": "stretches N–H"}, {"frequency_cm-1": 3268, "symmetry": "B (⊥ b)", "relative_intensity": 0, "raman_active": true, "kinetic_energy": "H 91%", "motion": "stretches C–H"}, {"frequency_cm-1": 3268, "symmetry": "A (∥ b)", "relative_intensity": 0, "raman_active": true, "kinetic_energy": "H 91%", "motion": "stretches C–H"}, {"frequency_cm-1": 3409, "symmetry": "A (∥ b)", "relative_intensity": 0, "raman_active": true, "kinetic_energy": "H 93%", "motion": "stretches N–H"}, {"frequency_cm-1": 3411, "symmetry": "B (⊥ b)", "relative_intensity": 28, "raman_active": true, "kinetic_energy": "H 93%", "motion": "stretches N–H"}, {"frequency_cm-1": 3441, "symmetry": "B (⊥ b)", "relative_intensity": 20, "raman_active": true, "kinetic_energy": "H 94%", "motion": "stretches O–H"}, {"frequency_cm-1": 3444, "symmetry": "A (∥ b)", "relative_intensity": 62, "raman_active": true, "kinetic_energy": "H 94%", "motion": "stretches O–H"}, {"frequency_cm-1": 3486, "symmetry": "A (∥ b)", "relative_intensity": 1, "raman_active": true, "kinetic_energy": "H 92%", "motion": "stretches N–H"}, {"frequency_cm-1": 3487, "symmetry": "B (⊥ b)", "relative_intensity": 55, "raman_active": true, "kinetic_energy": "H 92%", "motion": "stretches N–H"}, {"frequency_cm-1": 3544, "symmetry": "B (⊥ b)", "relative_intensity": 24, "raman_active": true, "kinetic_energy": "H 94%", "motion": "stretches O–H"}, {"frequency_cm-1": 3546, "symmetry": "A (∥ b)", "relative_intensity": 47, "raman_active": true, "kinetic_energy": "H 94%", "motion": "stretches O–H"}, {"frequency_cm-1": 3607, "symmetry": "A (∥ b)", "relative_intensity": 8, "raman_active": true, "kinetic_energy": "H 96%", "motion": "stretches O–H symmetrically"}, {"frequency_cm-1": 3687, "symmetry": "B (⊥ b)", "relative_intensity": 17, "raman_active": true, "kinetic_energy": "H 92%", "motion": "stretches O–H antisymmetrically"}]}, "ground_state": {"method": "r²SCAN+rVV10", "program": "dft", "energy_above_hull_meV_per_atom": 126, "magnetic_order": "none"}, "notes_on_the_results": {"notes": ["The Born charges, as means over directions and each element's atoms, are 2.57 for Ca, 0.38 for C, −1.28 for O, −0.68 for N, 0.35 for H and −1.23 for Cl. A line's dipole needn't follow from the mean Born charges, since their principal values run from −0.40 to 2.82 for C, from −2.53 to −0.67 for O, from −1.26 to −0.13 for N, from −0.12 to 1.73 for H and from −1.50 to −0.97 for Cl.", "The polar mode at 22 cm⁻¹ is so soft that a small error in the forces would move it far.", "The lowest vibration at Γ, at 22 cm⁻¹, is too near zero to tell whether the crystal would distort."]}, "run_times": {"this_property": ["r²SCAN+rVV10 finite-difference Γ-point phonons with their ground state (52 atoms, 24 k-points): 25 min on 16 vCPUs (Intel Xeon).", "r²SCAN DFPT permittivity and Born charges with their ground state (52 atoms, 24 k-points, further k-points of its own for the field's response): 36 s on 16 vCPUs (Intel Xeon).", "Together these used 6.9 vCPU-hours."]}}